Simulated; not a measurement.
{"formula": "ThZn2", "space_group": "P6/mmm", "property": "shifts of the vibrations at Γ with pressure", "method": {"name": "harmonic modes at Γ, from force constants by perturbation theory in r²SCAN, in cells with 2% less and more volume, with the shape and atoms relaxed", "program": "The DFT code, with our own scripts for the modes and their slopes", "known_error": "In our only test on a metal, Sb, the slope was nearly twice the measured one, while in 14 insulators without moments, half of 62 measured slopes, all under 10 cm⁻¹ per GPa, were met within 0.4."}, "notes": ["A Grüneisen parameter is −d ln ν/d ln V, and a slope is that times the frequency over the bulk modulus, both at zero pressure and 0 K.", "In our tests, two codes' Grüneisen parameters differed by up to 0.15 for lines above 170 cm⁻¹, and mostly by up to 0.4 for those from 90 to 150, and none under 90 was compared. For a line near 90 cm⁻¹ that pressure softens fast, they were −5.9 and −4.4.", "In our tests on 20 non-magnetic metals in r²SCAN, 1.5 times the k-points along each axis changed the highest line's Grüneisen parameter by 3% or less in 18, and by 10 and 14% in the other two.", "The k-points can move a metal's low modes far: in our tests a denser mesh raised one by half in one metal, and made a large imaginary one real in another.", "The vibrations are calculated without spin–orbit coupling, which can shift them with such heavy atoms.", "The remaining notes are on the crystal's structure and ground state.", "A real form can lie above another if it is made at high pressure or temperature. DFT can also misrank two forms, as r²SCAN puts rutile above anatase, and hcp Co above bcc."], "caution": "Some of these results are doubtful; see the notes after them.", "values": {"highest_mode_slope_cm-1_per_GPa": 3.5, "highest_mode_gruneisen_parameter": 1.4, "least_gruneisen_parameter_of_modes_from_50_cm-1": 1.1, "modes": [{"frequency_cm-1": 111, "symmetry": "B1g", "allowed_in": "neither Raman nor infrared", "gruneisen_parameter": 1.1, "slope_cm-1_per_GPa": 1.6, "kinetic_energy_and_motion": "Zn 100%"}, {"frequency_cm-1": 112, "symmetry": "A2u", "allowed_in": "infrared", "gruneisen_parameter": 2.5, "slope_cm-1_per_GPa": 3.6, "kinetic_energy_and_motion": "Zn 64%, Th 36%"}, {"frequency_cm-1": 136, "symmetry": "E1u", "allowed_in": "infrared", "gruneisen_parameter": 2.4, "slope_cm-1_per_GPa": 4.3, "kinetic_energy_and_motion": "Zn 64%, Th 36%"}, {"frequency_cm-1": 191, "symmetry": "E2g", "allowed_in": "Raman", "gruneisen_parameter": 1.4, "slope_cm-1_per_GPa": 3.5, "kinetic_energy_and_motion": "Zn 100%"}], "bulk_modulus_GPa": 76, "percent_change_of_axes_for_1_percent_of_volume": {"a": 0.14, "c": 0.72}}, "structure": {"cell": {"a": 4.52, "c": 3.633}, "sites": [["Th", "1a", 0, 0, 0], ["Zn", "2d", "1/3", "2/3", 0.5]], "relaxed_in": "r²SCAN", "starting_structure": "a measured one from the Crystallography Open Database"}, "ground_state": {"method": "r²SCAN", "program": "dft", "energy_above_hull_meV_per_atom": 22, "magnetic_order": "none"}, "notes_on_the_results": {"notes": ["If it's really a metal, free electrons largely hide the infrared lines.", "Its harmonic spectrum, by frozen waves, has a mode of 100i cm⁻¹ at A, so the crystal may distort at 0 K, and all of this is for the undistorted structure.", "The remaining notes are on the crystal's structure and ground state.", "The crystal lies 22 meV per atom above another structure of this formula, one built by analogy with a form of ThHg₂, in space group P6_3/mmc."]}, "run_times": {"this_property": ["r²SCAN relaxation in a fixed cell, 7 runs (3 atoms, 4,050 k-points, 1 step): 6 to 9 s each on 16 vCPUs, summing to 53 s.", "r²SCAN DFPT Γ-point phonons with their ground state, 3 runs (3 atoms, 4,050 k-points): 3.5 to 4.0 min each on 16 vCPUs (Intel Xeon), summing to 11 min.", "Together these used 3.2 vCPU-hours."]}}